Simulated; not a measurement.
{"formula": "Co2MoAl", "space_group": "P4/mmm", "property": "magnetocrystalline anisotropy and orbital moments", "method": {"name": "r²SCAN with spin–orbit coupling, in the projected form, by second variation, summed by tetrahedra", "program": "dft", "known_error": "On 20 ferromagnetic metals in our tests, given their measured structures and orders, it had the measured easy direction for 16 and the anisotropy constant within a factor of two for 10, but another order can reverse its sign. r²SCAN has no unique form for spins that can tilt. On 60 random magnets with small cells, in the DFT code but with smearing, older PAW data and coarser k-meshes, the spin–orbit part in its multicollinear form, which we trust less, differed from the projected form's by a median of 21%, and had the other sign for 6. In the projected form, second variation came within 10% of self-consistent runs for 56 of the 58 of those that had both."}, "notes": ["In the calculated order, spins are opposed in all of the Co–Co pairs at 2.75 Å and in none at 3.04 Å. The real crystal's pattern can be another.", "The anisotropy is for 0 K, and includes the dipolar energy. We haven't tested the orbital moments against measurements.", "The remaining notes are on the crystal's structure and ground state.", "r²SCAN puts the magnetic metals Cr, Fe and Co too low in energy beside many of their compounds, so one that has been made can seem unstable, most of all where that element is among its competing phases.", "r²SCAN can give a metal moments that are too large, or that the real one lacks, and can choose the wrong order."], "values": {"anisotropy_constant_MJ_per_m3": 0.41, "anisotropy_energy_meV_per_magnetic_atom": 0.063, "easy_axis": "c", "direction_is_clear_of_the_k_point_error": true, "orbital_moments_μB": {"spins along c": {"Co": 0.057}, "spins along a": {"Co": 0.052}}}, "structure": {"cell": {"a": 2.754, "c": 6.518}, "sites": [["Co", "2g", 0, 0, 0.2665], ["Mo", "1c", 0.5, 0.5, 0], ["Al", "1d", 0.5, 0.5, 0.5]], "relaxed_in": "r²SCAN", "starting_structure": "a calculated one from the Alexandria database"}, "ground_state": {"method": "r²SCAN", "program": "dft", "energy_above_hull_meV_per_atom": 59, "magnetic_order": "antiferromagnetic"}, "notes_on_the_results": {"notes": ["Spin–orbit coupling is added to the collinear state by second variation. In r²SCAN the spin moments within atomic spheres are Co ±1.23 μB.", "The easy axis is c. Spins at right angles to it, along a, cost 0.063 meV per magnetic atom more, so K = 0.41 MJ/m³, to within about 0.01 from the k-points and how they are summed.", "In meV per magnetic atom, the energy along a less that along c is made of +0.054 from spin–orbit coupling in second variation with smearing, +0.002 from removing the smearing and +0.008 from the dipolar fields between the atoms (without a sample's shape). Half the change in each element's spin–orbit energy is Co +0.049, Mo +0.005, Al −0.001. That splits what two elements cause together equally between them, and would add up to the first part if second order were exact.", "Orbital moments are means over a site's atoms, projected on orthogonalised (Löwdin) atomic orbitals, in second variation, and positive where parallel to the atom's spin.", "The dipolar part is summed over the spin density of the run without spin–orbit coupling. It leaves out each atom's field on itself, taking an atom to be all the points that lie nearest to it. With touching spheres as the atoms, it would be +0.006 meV per magnetic atom, in place of +0.008.", "In its projected form, r²SCAN sees the spin density only along the direction that is being tested, so a tilt of the spins away from that direction has no exchange field.", "The finest k-mesh has 4,096 points. The directions' energies are summed on it by tetrahedra, which have no smearing but converge more slowly with the k-mesh. The density, the spin and orbital moments and the elements' shares have a Gaussian smearing of 0.1 eV. The PAW data and the cutoff, of 561 eV, are the defaults of the DFT code."]}, "run_times": {"this_property": ["r²SCAN single point (8 atoms, 512 k-points, spin-polarised): 41 s on 4 vCPUs (Intel Xeon).", "NumPy and SciPy, dipolar sum over the spin density: 6 s on 4 vCPUs (Intel Xeon).", "r²SCAN single point with force-theorem magnetic anisotropy, continued from the converged state, 2 runs (8 atoms, 512 k-points, spin-polarised): 1.8 min and 5.4 min (4,096-point k-mesh for the non-self-consistent bands) on 4 vCPUs (Intel Xeon).", "Together these used 32 vCPU-minutes."]}}